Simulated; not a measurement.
{"formula": "AgF2", "space_group": "Pbcn", "property": "magnetic ordering temperature, exchange couplings and magnons", "method": {"name": "r²SCAN+rVV10 fit to collinear orders' energies, with a classical Monte Carlo", "program": "The DFT code and UppASD 6.0.2", "known_error": "Our tests had too few crystals with such spins to give its error."}, "notes": ["These values belong to the calculated collinear order, which may well not be the real one, and another order would have others.", "The couplings are from the energies of collinear orders, with the relaxed crystal held. 24 runs were made, in cells of up to 48 atoms. The k-meshes have 32 to 72 points.", "The Curie–Weiss temperature is much rougher than an ordering temperature, and can have the wrong sign where couplings compete.", "A coupling's neighbours are the number of such pairs that an atom of its first site has, on average.", "With the same couplings, quantum spins S would have mean-field and Curie–Weiss temperatures (S + 1)/S times as large as these classical ones.", "The remaining notes are on the crystal's structure and ground state.", "Without a U, the gap in r²SCAN+rVV10 of a compound with moments on an open d shell can be several times too narrow.", "r²SCAN+rVV10 can choose the wrong magnetic order, or give one to a crystal that really has none."], "caution": "Some of these results are doubtful; see the notes after them.", "structure": {"cell": {"a": 5.451, "b": 9.987, "c": 5.693}, "sites": [["Ag", "8d", 0.1975, 0.1299, 0.0451], ["F", "4c", 0, 0.2737, 0.25], ["F", "4c", 0, 0.7997, 0.25], ["F", "8d", 0.2145, 0.4533, 0.8704]], "relaxed_in": "r²SCAN+rVV10", "starting_structure": "a calculated one from the Materials Cloud three-dimensional crystals database, as copied in the data set Massive Atomic Diversity"}, "values": {"neel_temperature_K": null, "mean_field_temperature_K": 280, "curie_weiss_temperature_K": -179, "model_keeps_the_order": true, "magnon_bandwidth_meV": 224, "fastest_magnon_speed_km_per_s": 68, "mean_spins_with_what_they_induce_μB": {"Ag": 0.7}, "chief_couplings": [{"pair": "Ag–Ag", "distance_Å": 3.17, "neighbours": 1, "spins": "opposed", "J_meV": 12.0}, {"pair": "Ag–Ag", "distance_Å": 3.41, "neighbours": 1, "spins": "parallel", "J_meV": 8.8}, {"pair": "Ag–Ag", "distance_Å": 3.85, "neighbours": 2, "spins": "opposed", "J_meV": -24.6}, {"pair": "Ag–Ag", "distance_Å": 3.99, "neighbours": 1, "spins": "opposed", "J_meV": -22.1}, {"pair": "Ag–Ag", "distance_Å": 6.18, "neighbours": 1, "spins": "parallel", "J_meV": 4.2}]}, "ground_state": {"method": "r²SCAN+rVV10", "program": "dft", "energy_above_hull_meV_per_atom": 47, "magnetic_order": "antiferromagnetic"}, "notes_on_the_results": {"notes": ["They are fitted to E = −Σ J e·e over pairs of unit vectors, so a positive J favours parallel spins. There are 16 couplings, out to 6.2 Å, which take in those of longer bonds. Of the couplings, 11 are too small to tell from none, and taken as none. The fit misses the energies by 1.9 meV per spin, where those energies span 63 meV per spin. With only 7 of the couplings it misses by 2.3, so the others may be standing in for something else, and the results are rough. Divalent silver is like divalent copper, for which KCuF₃ came out over four times too warm, and it has hardly been tested here.", "All of one atom's couplings add up to: Ag +72.3 meV. In such a sum each counts as positive where it favours this order. In the model, parallel spins lie 59 meV per spin above this order, with the structure held.", "In the model this order is stable against every small turn, so no spiral, canting or other order lies lower.", "In a classical Monte Carlo (UppASD) it orders at 9.5 K, against 280 K in mean field. Its couplings of over a twentieth of the strongest join the spins only into chains. The Monte Carlo's figure then rests on what little holds the order together, and on the shape of the sample that was simulated, so it isn't given as a value. Whether and where the real crystal orders would also depend on quantum fluctuations and on the anisotropy, which is left out.", "The magnons are from linear spin-wave theory without anisotropy. The long waves' speed in the slowest direction couldn't be settled.", "The remaining notes are on the crystal's structure and ground state.", "The crystal's relaxation moved far from the starting structure.", "The crystal lies 47 meV per atom above another structure of this formula, a measured one (COD 1509321) in space group Pbca."]}, "run_times": {"this_property": ["r²SCAN+rVV10 single point, 24 runs (spin-polarised): from 14 s (24 atoms, 72 k-points) to 38 s (48 atoms, 36 k-points) on 16 vCPUs (AMD EPYC), summing to 10 min.", "UppASD, classical Heisenberg Monte Carlo temperature scan with the model's ground state and spin waves (8 spins and 24 couplings per cell, supercells of some thousands of spins): 31 s on 16 vCPUs (AMD EPYC).", "Together these used 2.8 vCPU-hours."]}}